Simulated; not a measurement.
{"formula": "Ag2MgGeS4", "space_group": "Pmn2_1", "property": "band gap", "method": {"name": "HSE06, without phonons or spin–orbit coupling, but for the values that name the coupling", "program": "dft", "known_error": "In our tests on 80 compounds of Cu or Ag, HSE06 missed the measured gap by 0.35 eV on average, and was usually too narrow."}, "values": {"band_gap_eV": 2.21, "gap_type": "direct", "valence_top_at": "Γ", "conduction_bottom_at": "Γ", "least_direct_gap_eV": 2.21, "band_gap_with_spin_orbit_eV": 2.21}, "structure": {"cell": {"a": 7.688, "b": 7.071, "c": 6.581}, "sites": [["Ag", "4b", 0.2413, 0.174, 0], ["Mg", "2a", 0, 0.3541, 0.4787], ["Ge", "2a", 0, 0.6713, 0.9849], ["S", "2a", 0, 0.3826, 0.8527], ["S", "2a", 0, 0.6659, 0.3224], ["S", "4b", 0.2366, 0.8291, 0.8824]], "relaxed_in": "r²SCAN", "starting_structure": "a calculated one from the Alexandria database"}, "ground_state": {"method": "r²SCAN", "program": "dft", "energy_above_hull_meV_per_atom": 8, "band_gap_eV": 1.53, "magnetic_order": "none"}, "notes_on_the_results": {"notes": ["Spin–orbit coupling doesn't change the gap in r²SCAN on this structure, and so is taken not to change HSE06's."]}, "run_times": {"this_property": ["HSE06 single point (16 atoms, 36 k-points): 21 s on 16 vCPUs (AMD EPYC).", "r²SCAN+SOC single point with band energies (16 atoms, 36 k-points, with a search for the band edges over many further k-points): 80 s on 16 vCPUs (AMD EPYC).", "Together these used 27 vCPU-minutes.", "Of these, the runs added for a study of the band edges with spin–orbit coupling (methods run: r²SCAN+SOC) used 21 vCPU-minutes.", "A calculation may also rest on runs that weren't added for it."]}}